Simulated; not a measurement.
{"formula": "Sr6RuIr2O12", "space_group": "C2/m", "property": "orbital make-up of the electronic states", "method": {"name": "r²SCAN, with Löwdin's projections of the states", "program": "our DFT code", "known_error": "In our tests on 61 crystals, our DFT code and VASP agreed within 0.05 eV on a centre and 1 point on a share nine times in ten, but another choice of orbitals often changes a share by 10 to 60% of itself, and typically moves a centre by 0.1 eV, or by 0.3 for an early metal's d and 0.7 for a metal's p."}, "notes": ["Our DFT code projects the states on free atoms' orbitals, made orthogonal by Löwdin's method, and our own script averages over energy, so counts and shares are approximate.", "A shell's centre is the mean energy of the middle 80% of its filled states, over all its element's atoms, and its marks are the means around their 10% and 90% points. Its count includes its share of the bonds, so a formally empty shell has one too.", "What a shell has below the lowest energy that is counted, as in the 2s bands of N, O and F, is left out, so its count can be short.", "Energies are from the Fermi level, and states are counted down to −12 eV. A shell may have gaps between its marks, so its centre is a mean and needn't be a level. Weight in a distant band can pull a mark far out, and the centre too.", "Densities of states are of both spins, and are converged to about 5%, except beside narrow peaks and in dips. Those at the Fermi level are averaged over about 0.1 eV, so beside a steep edge they take in its tail.", "The rest of the states lies in shells that aren't named, such as most elements' outer s, or in no orbital, as between the atoms. Most metals' empty p shells aren't projected on, so their neighbours' counts and shares take in part of that weight.", "The empty d shell of Sr is projected on for the shares, and not for the counts.", "The d shell of Sr is wide enough to take in part of the neighbours' states, so its weight at the Fermi level can be too high.", "These states are calculated without spin–orbit coupling, which would split Ir 5d.", "The remaining notes are on the crystal's structure and ground state.", "Without a U, r²SCAN can turn an insulating oxide or halide with moments into a metal.", "The magnetic orders were compared without spin–orbit coupling, which is strong on Ru and Ir, and can change which is lowest.", "r²SCAN can give a metal moments that are too large, or that the real one lacks, and can choose the wrong order."], "caution": "The crystal's structure or ground state is in some doubt; see the notes after the results.", "values": {"filled_shells": {"Ru 4d": {"electrons_per_atom": 5.9, "centre_eV": -4.28, "lower_mark_eV": -7.6, "upper_mark_eV": -0.6}, "Ir 5d": {"electrons_per_atom": 6.7, "centre_eV": -3.88, "lower_mark_eV": -7.5, "upper_mark_eV": -0.3}, "O 2p": {"electrons_per_atom": 5.1, "centre_eV": -3.89, "lower_mark_eV": -6.9, "upper_mark_eV": -1.6}}, "states_at_the_fermi_level_per_eV_per_atom": 0.24, "mean_states_per_eV_per_atom_in_ranges_from_the_fermi_level": {"−1.5 to 0 eV": 0.41, "−0.3 to 0 eV": 0.44, "0 to 0.3 eV": 0.13, "0 to 1.5 eV": 0.17}, "shares_at_the_fermi_level_percent": {"Ir 5d": 50, "O 2p": 36, "Ru 4d": 8, "Sr 4d": 4, "the rest": 2}, "states_at_the_fermi_level_per_eV_per_atom_of_its_element": {"Sr 4d": 0.034, "Ru 4d": 0.43, "Ir 5d": 1.27, "O 2p": 0.15}}, "structure": {"cell": {"a": 16.554, "b": 5.518, "c": 6.918, "beta": 113.51}, "sites": [["Sr", "4i", 0.1188, 0, 0.7076], ["Sr", "4i", 0.2163, 0, 0.2921], ["Sr", "4i", 0.4511, 0, 0.7061], ["Ru", "2a", 0, 0, 0], ["Ir", "4i", 0.3343, 0, -0.0003], ["O", "4e", 0.25, 0.25, 0], ["O", "4i", 0.0536, 0, 0.3227], ["O", "4i", 0.2794, 0, 0.674], ["O", "4i", 0.3881, 0, 0.3254], ["O", "8j", 0.0825, 0.2485, 0.0002]], "relaxed_in": "r²SCAN", "starting_structure": "a calculated one from the Materials Project"}, "ground_state": {"method": "r²SCAN", "program": "our DFT code", "energy_above_hull_meV_per_atom": 16, "magnetic_order": "ferromagnetic", "kind_of_order_is_decided_in_this_method": false}, "notes_on_the_results": {"notes": ["Within 1.5 eV of the Fermi level the density of states, per eV and atom and averaged over about 0.1 eV, is highest (0.61) at −0.75 eV. It stays above half of that from −1.03 to −0.03 eV. Within 1.5 eV of the Fermi level it is lowest (0.089) at +1.40 eV.", "The remaining notes are on the crystal's structure and ground state.", "The magnetic order is undecided, since the lowest states are too close to rank with confidence."]}, "run_times": {"this_property": ["Our DFT code, r²SCAN single point with density of states, 2 runs (21 atoms, 294 k-points, 1,859-point k-mesh for the density of states, spin-polarised): 13 to 15 min each on 16 vCPUs (AMD EPYC).", "Of these, the runs added for the analysis of the shells (methods run: r²SCAN) used 3.6 vCPU-hours.", "Of these, the runs added for the analysis of the Fermi level (methods run: r²SCAN) used 4.0 vCPU-hours.", "A calculation may also rest on runs that weren't added for it."]}}